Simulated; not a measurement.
{"formula": "MnAl2(PO4)2(OH)2·8H2O", "space_group": "P-1", "property": "surface energy and band edges", "of": {"face": "(1 0 -3)", "termination": "2 O, with O2H6 at 0.23 Å beneath it as cut"}, "method": {"name": "r²SCAN+U (U = 1.7 eV on Mn) on a slab, with HSE06 for the band edges that are marked so", "program": "dft", "known_error": "Magnets with a gap are untested, and on ten faces of other crystals ionisation energies were on average 0.8 eV too low in r²SCAN and 0.4 eV off in HSE06, and up to 1.7 and 1.1 too low. No slab in those tests had a U."}, "notes": ["The slab was started in the crystal's magnetic order, and no other was tried at the face.", "The moments are sizes, for each element's outermost atoms, however deep those lie. Each is within a sphere whose radius is about 0.4 of its atom's shortest bond, so a change in that bond at the face changes the value by that alone.", "The cut breaks 3.7 Al–O (1.93 to 1.98 Å) and 1.9 Mn–O (2.18 Å) bonds per nm², besides 5.6 H···O (1.75 to 1.85 Å) hydrogen bonds, for the two new faces together.", "With a U, the d or f electrons at a face may have several states, and no other was sought.", "The slab is bare and stoichiometric. A learned potential (PET-OMat) chose its cut and starting positions, from which r²SCAN+U relaxed it, with its middle held. A reconstruction may have been missed.", "The remaining notes are on the crystal's structure and ground state.", "In our tests on oxides of divalent Mn or Ni, the gap in r²SCAN with a U was mostly too narrow, by up to 1.8 eV.", "r²SCAN+U can choose the wrong magnetic order, or give one to a crystal that really has none."], "caution": "Some of these results are doubtful; see the notes after them.", "values": {"surface_energy_J_per_m2": 0.43, "ionisation_energy_eV": 6.16, "electron_affinity_eV": 1.99, "ionisation_energy_hse06_eV": 6.93, "electron_affinity_hse06_eV": 1.61, "gap_at_face_eV": 4.18, "tensile_surface_stress_averaged_over_directions_N_per_m": 0.7, "outer_atoms_move_out_from_slab_middle_A": {"O": {"least": -0.28, "greatest": -0.08}}, "moment_within_spheres_of_topmost_atoms_μB": {"Mn": 4.2}, "their_moment_within_spheres_in_the_crystal_μB": {"Mn": 4.29}}, "structure": {"cell": {"a": 5.234, "b": 6.934, "c": 10.328, "alpha": 96.74, "beta": 101.66, "gamma": 110.38}, "sites": [["Mn", "1a", 0, 0, 0], ["Al", "1f", 0.5, 0, 0.5], ["Al", "1h", 0.5, 0.5, 0.5], ["H", "2i", 0.0855, 0.6537, 0.813], ["H", "2i", 0.09, 0.5769, 0.264], ["H", "2i", 0.1682, 0.6726, 0.5116], ["H", "2i", 0.1941, 0.4059, 0.9505], ["H", "2i", 0.3158, 0.4951, 0.72], ["H", "2i", 0.3055, 0.9306, 0.2064], ["H", "2i", 0.3247, 0.4239, 0.1029], ["H", "2i", 0.3901, 0.3022, 0.6712], ["H", "2i", 0.463, 0.0153, 0.8713], ["P", "2i", 0.0123, 0.9222, 0.6636], ["O", "2i", 0.0848, 0.51, 0.8026], ["O", "2i", 0.0937, 0.905, 0.8123], ["O", "2i", 0.129, 0.2988, 0.4274], ["O", "2i", 0.1872, 0.9579, 0.352], ["O", "2i", 0.2609, 0.331, 0.0155], ["O", "2i", 0.2856, 0.0439, 0.6244], ["O", "2i", 0.3317, 0.9225, 0.1147], ["O", "2i", 0.3559, 0.7095, 0.497], ["O", "2i", 0.4574, 0.4582, 0.682]], "relaxed_in": "r²SCAN+U (U = 1.7 eV on Mn)", "starting_structure": "a calculated one from the Materials Project", "slab": {"atoms": 246, "thickness_A": 18.7, "surface_cell": {"a": 6.93, "b": 15.59, "gamma": 89.1}}}, "ground_state": {"method": "r²SCAN+U", "program": "dft", "energy_above_hull_meV_per_atom": 1, "magnetic_order": "ferromagnetic", "kind_of_order_is_decided_in_this_method": false}, "notes_on_the_results": {"notes": ["Relaxing moves H atoms by up to 1.5 Å, so the values are of a face that has rearranged, and may no longer end as it was cut.", "The surface stress isn't converged with thickness: a thinner slab gives 0.5 N/m.", "The remaining notes are on the crystal's structure and ground state.", "The magnetic order is undecided, since the lowest states are too close to rank with confidence.", "The gap depends on the order: in r²SCAN+U and on the same k-points, another state, with opposed spins and no net moment, has a gap that is 0.07 eV wider."]}, "run_times": {"this_property": ["The learned potential PET-OMat, first guess at the structure, which DFT may not use (41 atoms): 15 s on 4 vCPUs (AMD EPYC).", "The learned potential PET-OMat, screening and relaxations of candidate slabs, 7 runs: from 13 s (at most 96 atoms) to 18 min (at most 200 atoms, 10 faces) on 16 vCPUs, summing to 46 min.", "r²SCAN+U relaxation in a fixed cell, 8 runs (spin-polarised, cell with vacuum): from 2.7 min (246 atoms, 6 k-points, 8 steps) to 9.8 min (205 atoms, 6 k-points, 18 steps) on 16 vCPUs, summing to 49 min.", "r²SCAN+U single point, 23 runs (spin-polarised): from 15 s (41 atoms, 42 k-points) to 26 min (123 atoms, 55 k-points, cell with vacuum) on 16 vCPUs (Intel Xeon), summing to 2.1 h.", "r²SCAN+U single point with band energies, 5 runs (spin-polarised): from 15 s (41 atoms, 18 k-points, bands at 1 k-point) to 23 min (123 atoms, 55 k-points, bands at 22 k-points, cell with vacuum) on 16 vCPUs (Intel Xeon), summing to 40 min.", "HSE06 single point with band energies (41 atoms, 18 k-points, bands at 1 k-point, spin-polarised): 58 s on 16 vCPUs (Intel Xeon).", "HSE06 single point, 2 runs (spin-polarised, cell with vacuum): 4.4 min (164 atoms, 2 k-points) and 5.3 min (82 atoms, 8 k-points) on 16 vCPUs (Intel Xeon).", "Together these used 72 vCPU-hours.", "These runs were for 6 cuts of its faces together."]}}